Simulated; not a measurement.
{"subject": "Diffusion of one Ru adatom on Ir(111) under 1.5% of biaxial tension", "series": ["Adatoms on Ir(111) under 1.5% of biaxial tension, in which the adatom changes", "Ru adatoms on Ir(111), under strain, in which the biaxial strain changes"], "substrate": "The cell has Ir₆₄ and one adatom, in 11.01 × 11.01 Å at 60°, and is 22.1 Å high. It was cut from the fcc crystal (a = 3.834 Å in r²SCAN+rVV10), with close-packed rows along x, and its lowest 32 atoms are held. The clean slab was relaxed in each semilocal method, also from one random shake, which found nothing lower by over 0.02 eV. No other reconstruction was tried, whatever the real face does.", "method": {"r²SCAN+rVV10": "Plane-wave PAW in the DFT code, with a cutoff of 570 eV (the middle of a smooth one), 3 × 3 k-points centred on Γ, Gaussian smearing of 0.15 eV extrapolated to zero, and a dipole correction. Spin is collinear, with a free moment. Each site and saddle is converged to 0.03 eV/Å on DFT's own forces, and each saddle's DFT curvature along its path is negative or nearly zero, unless a doubt says otherwise. Forces had an SCF tolerance of 1e-6 eV an atom, which is looser than the default. Each energy had the default, and the program's search for lower electronic states.", "PBEsol": "Converged in the same way at its own lattice constant (-0.1%), with a cutoff of 420 eV. Its points began at r²SCAN+rVV10's, and it had no search of its own for other sites or paths.", "RPBE": "Converged in the same way at its own lattice constant (+1.4%), with a cutoff of 420 eV. Its points began at r²SCAN+rVV10's, and it had no search of its own for other sites or paths.", "search": "The learned potential PET-MAD-S v1.6.0 and then PET-OMat-S v1.0.0, corrected to this case's 12 r²SCAN+rVV10 points, proposed the structures. From 6 unlike places it found 2 sites and traced 2 paths between sites, and 4 exchanges with one surface atom, of which DFT followed the lowest if it came within about 0.6 eV of the hops. Every energy here is DFT's, but which sites a saddle joins, and the stability of each point in other directions, rest on that corrected potential. An exchange that DFT didn't follow can still end far below the adatom's lowest site.", "left_out": "The energies have no zero-point or thermal part, and no spin–orbit coupling. The cell is neutral, and the surface has no defects but those named."}, "known_errors": ["No measurement on a strained, capped, alloyed or partly covered metal was compared. Against 87 measured barriers on flat faces, mostly of metals, r²SCAN+rVV10's median error is 26% (0.08 eV), more often too high than too low, which misses our mark of 20%. Between cases that share an adatom or a substrate and differ by over 0.1 eV, it has the right order in 169 of 186 pairs, with a mean error of 47% of the mean difference. The measurements have errors too, and those of different laboratories sometimes differ severalfold. On the 67 that all three have, the median errors are 25% in r²SCAN+rVV10, 26% in PBEsol and 19% in RPBE.", "Against 26 measured adsorption energies of metal atoms, nearly all on metals, r²SCAN+rVV10's median error is 26% (0.53 eV; always guessing the measured median gives 15%), and it binds too strongly in 21. That misses our mark of 10%.", "A harder search from other starts, begun on another potential, was made for 24 random cases of this sort. It changed none of 31 barriers by over 0.03 eV, and 2 more had a value in only one of the searches. Rearranged structures are only met by chance, and it met one over 0.1 eV below the usual search's lowest in 1 of those cases. In one its lowest site was 1.6 eV (20%) higher.", "In 15 random cases on flat metals, two more layers with a finer k-mesh and more vacuum changed barriers by a mean of 0.01 eV (2% of their mean size) and at most 0.03 eV, and adsorption energies by a mean of 0.04 eV (1% or less of their mean size) and at most 0.14 eV. In 1 case the larger cell gave no barrier. In one more the two cells' lowest sites were unlike structures, 2.8 eV apart.", "In 11 random cases on flat metals, a wider cell changed barriers by a mean of 0.01 eV (3% of their mean size) and at most 0.07 eV, and adsorption energies by a mean of 0.04 eV (1% of their mean size) and at most 0.11 eV. In one more the two cells' lowest sites were unlike structures, 1.1 eV apart."], "meanings": "An adsorption energy is from the clean slab and the free atom, and is negative where the atom binds. A barrier for hopping is the highest saddle on the lowest route that was found from the adatom's lowest site to a copy of it, less that site's energy. A structure counts as rearranged, and not as a site, if an atom of the slab has left its place, or if the adatom lies over 2 Å below where it would touch the slab from above (by covalent radii).", "doubts": ["Some of these results are doubtful; see the notes after them."], "energies_eV": {"barrier for hopping, in the easiest direction": {"r²SCAN+rVV10": 0.295, "PBEsol": 0.5, "RPBE": 0.372}, "adsorption energy": {"r²SCAN+rVV10": -5.108, "PBEsol": -5.931, "RPBE": -4.508}}, "agreement_between_methods": ["The barrier for hopping spans 0.205 eV among these 3 methods, or 53% of their mean size.", "The adsorption energy spans 1.423 eV among these 3 methods, or 27% of their mean size.", "They agree on the sign of each energy that more than one of them gives."], "rates_per_second": {"about": "At 25, 100, 250 and 400 °C, for crossing one copy of that saddle from the site that its barrier counts from, by transition-state theory with no tunnelling or recrossing. Every method takes r²SCAN+rVV10's prefactors, which treat the adatom alone, on a held slab, as a quantum harmonic oscillator. The prefactors haven't been checked against measurements, and an error of 0.1 eV in a barrier changes a rate 49-fold at 25 °C and 5.6-fold at 400 °C.", "hopping, in the easiest direction": {"prefactor": "2.5e12, 2.5e12, 2.5e12, 2.5e12 (from vibrations of 3.3, 3.3 and 5.5 THz at the site, and 4.1 and 5.8 THz across the saddle)", "r²SCAN+rVV10": "2.6e7, 2.6e8, 3.6e9, 1.5e10", "PBEsol": "8.8e3, 4.4e5, 3.8e7, 4.5e8", "RPBE": "1.3e6, 2.4e7, 6.5e8, 4.1e9", "fastest_over_slowest": "2.9e3, 5.9e2, 94, 34"}}, "routes_in_r²SCAN+rVV10": {"barrier for hopping, in the easiest direction": "Routes of this height span the whole plane. On the corrected potential one of them has 2 moves, of 1.6 and 1.6 Å, and advances by (-1.4, -2.4) Å."}, "sites_and_saddles_in_r²SCAN+rVV10": {"lowest site": {"place": "an hcp hollow (above an atom of the second layer)", "nearest_neighbours_A": "3 Ir at 2.45", "height_over_the_clean_slab's_outermost_atom_A": 1.79, "most_displaced_atom_of_the_slab": "Ir, by 0.15 Å", "adatom's_Bader_charge_e": 0.32, "adatom's_Hirshfeld_moment_muB": 2.16, "cell's_moment_muB": 2.95, "change_in_the_work_function_eV": -0.64, "atoms_around_the_adatom_A": "Ru 0.00 0.00 0.00; Ir 1.49 0.86 -1.73; Ir -1.49 0.86 -1.73; Ir 0.00 -1.73 -1.73; Ir 0.00 3.20 -1.78; Ir -2.77 -1.60 -1.78; Ir 2.77 -1.60 -1.78; Ir 0.00 0.00 -3.92"}, "saddle of the hop": {"energy_over_the_lowest_site_eV": 0.295, "place": "a bridge", "nearest_neighbours_A": "2 Ir at 2.40", "height_over_the_clean_slab's_outermost_atom_A": 1.89, "most_displaced_atom_of_the_slab": "Ir, by 0.16 Å", "adatom's_Bader_charge_e": 0.35, "adatom's_Hirshfeld_moment_muB": 2.41, "cell's_moment_muB": 3.4, "change_in_the_work_function_eV": -0.7, "adatom's_rough_share_of_the_motion_along_the_path": 0.95, "atoms_around_the_adatom_A": "Ru 0.00 0.00 0.00; Ir 1.52 -0.06 -1.85; Ir -1.52 -0.06 -1.85; Ir 0.00 2.28 -1.82; Ir 0.00 -2.45 -1.83; Ir 2.78 2.33 -1.88; Ir -2.78 2.33 -1.88; Ir 0.00 -0.87 -4.03; Ir 2.77 -2.48 -1.89; Ir -2.77 -2.48 -1.89"}, "other site 1": {"energy_over_the_lowest_site_eV": 0.114, "place": "an fcc hollow (above no atom of the second layer)", "nearest_neighbours_A": "3 Ir at 2.47", "height_over_the_clean_slab's_outermost_atom_A": 1.88, "most_displaced_atom_of_the_slab": "Ir, by 0.12 Å", "adatom's_Bader_charge_e": 0.35, "adatom's_Hirshfeld_moment_muB": 2.4, "cell's_moment_muB": 3.74, "change_in_the_work_function_eV": -0.7, "atoms_around_the_adatom_A": "Ru 0.00 0.00 0.00; Ir -1.46 -0.84 -1.81; Ir 0.00 1.68 -1.81; Ir 1.46 -0.84 -1.81; Ir 0.00 -3.21 -1.87; Ir -2.78 1.60 -1.87; Ir 2.78 1.60 -1.87"}}, "clean_surface": {"work_function_eV": {"r²SCAN+rVV10": 5.58, "PBEsol": 5.57, "RPBE": 5.31}, "top_layer's_d_band_centre_from_the_Fermi_level_eV": {"r²SCAN+rVV10": {"Ir": -2.21}}}, "free_atom": {"moment_muB": {"r²SCAN+rVV10": 4.0, "PBEsol": 4.0, "RPBE": 4.0}}, "notes_on_the_results": {"doubts": ["For the clean slab, the program warned in r²SCAN+rVV10 that it couldn't rule out a lower magnetic state.", "The methods give the adatom unlike spins at its lowest site, with 2.2 μB in r²SCAN+rVV10, 0.0 μB in PBEsol and 0.7 μB in RPBE."]}, "run_times": ["r²SCAN+rVV10 relaxation of a bulk metal in the DFT code (1 atoms): 12 s on 8 vCPUs (AMD EPYC).", "r²SCAN+rVV10 relaxation of a clean slab (64 atoms): 1,209 s on 16 vCPUs (AMD EPYC).", "search for sites and paths on the learned potential PET-MAD-S v1.6.0 (65 atoms): 160 s on 8 vCPUs (Intel Xeon).", "r²SCAN+rVV10 single points that steer the search in the DFT code, 2 runs (65 atoms): 248 to 584 s each on 16 vCPUs (AMD EPYC, AMD EPYC 9755).", "search for sites and paths on the learned potential PET-OMat-S v1.0.0, corrected to the DFT points so far, 3 runs (65 atoms): 88 to 104 s each on 8 vCPUs (AMD EPYC, Intel Xeon).", "r²SCAN+rVV10 points that settle a minimum, and its search for lower states, in the DFT code, 2 runs (65 atoms): 1,492 to 1,531 s each on 16 vCPUs (Intel Xeon).", "r²SCAN+rVV10 points that settle a saddle, and its search for lower states, in the DFT code (65 atoms): 1,437 s on 16 vCPUs (Intel Xeon 6975P-C).", "r²SCAN+rVV10 single point of a clean slab, with the search for lower states, in the DFT code (64 atoms): 2,660 s on 16 vCPUs (AMD EPYC).", "r²SCAN+rVV10 states of a free atom in the DFT code (1 atoms): 60 s on 8 vCPUs (AMD EPYC).", "r²SCAN+rVV10 single points for the adatom's vibrations in the DFT code, 2 runs (65 atoms): 806 to 1,328 s each on 16 vCPUs (Intel Xeon).", "PBEsol relaxation of a bulk metal in the DFT code (1 atoms): 8 s on 8 vCPUs (AMD EPYC).", "PBEsol relaxation of a clean slab, 2 runs (64 atoms): 33 to 259 s each on 16 vCPUs (AMD EPYC, Intel Xeon).", "PBEsol single point of a clean slab, with the search for lower states, in the DFT code (64 atoms): 308 s on 16 vCPUs (AMD EPYC).", "PBEsol states of a free atom in the DFT code (1 atoms): 14 s on 8 vCPUs (AMD EPYC).", "PBEsol points that settle a minimum, and its search for lower states, in the DFT code, 2 runs (65 atoms): 488 to 691 s each on 16 vCPUs (AMD EPYC, Intel Xeon).", "PBEsol points that settle a saddle, and its search for lower states, in the DFT code (65 atoms): 348 s on 16 vCPUs (AMD EPYC).", "RPBE relaxation of a bulk metal in the DFT code (1 atoms): 9 s on 8 vCPUs (AMD EPYC).", "RPBE relaxation of a clean slab, 2 runs (64 atoms): 30 to 419 s each on 16 vCPUs (AMD EPYC).", "RPBE single point of a clean slab, with the search for lower states, in the DFT code (64 atoms): 255 s on 16 vCPUs (AMD EPYC).", "RPBE states of a free atom in the DFT code (1 atoms): 16 s on 8 vCPUs (AMD EPYC).", "RPBE points that settle a minimum, and its search for lower states, in the DFT code, 2 runs (65 atoms): 315 to 785 s each on 16 vCPUs (AMD EPYC).", "RPBE points that settle a saddle, and its search for lower states, in the DFT code (65 atoms): 352 s on 16 vCPUs (AMD EPYC)."]}